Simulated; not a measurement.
{"formula": "Ca5Ag2Ga", "space_group": "I4/mcm", "property": "plasma frequency and Fermi velocity", "method": {"name": "r²SCAN", "program": "The DFT code and BoltzTraP2 26.3.1", "known_error": "In our tests on 28 metals, its plasma frequencies missed the measured ones by 13% in the median and were mostly too high, most of all in the magnets Fe and FeSn, at 1.7 and 2.6 times the measured."}, "notes": ["BoltzTraP2 interpolated the bands from 2266 irreducible k-points. The sums over the Fermi surface are at 300 K, without spin–orbit coupling. The plasma frequency is Drude's, unscreened. All electrons are taken to have one mean free path λ, which isn't calculated. Correlations that make electrons heavier are left out."], "values": {"plasma_frequency_eV": 2.57, "rms_fermi_velocity_1e5_m_per_s": 3.42, "resistivity_times_mean_free_path_1e-16_ohm_m2": 27.1, "lowest_plasma_frequency_eV": 2.55, "highest_plasma_frequency_eV": 2.58, "resistivity_times_mean_free_path_along_best_axis_1e-16_ohm_m2": 26.3, "resistivity_times_mean_free_path_along_worst_axis_1e-16_ohm_m2": 29.0}, "structure": {"cell": {"a": 7.949, "c": 14.802}, "sites": [["Ca", "4c", 0, 0, 0], ["Ca", "16l", 0.1723, 0.6723, 0.1466], ["Ag", "8h", 0.377, 0.877, 0], ["Ga", "4a", 0, 0, 0.25]], "relaxed_in": "r²SCAN", "starting_structure": "a calculated one from the Alexandria database"}, "ground_state": {"method": "r²SCAN", "program": "dft", "energy_above_hull_meV_per_atom": 0, "magnetic_order": "none"}, "notes_on_the_results": {"notes": ["The plasma frequency is 2.58 eV in the ab plane and 2.55 along c, with a root mean square of 2.57. On their own k-mesh, these sums have 0.63 states per eV and atom at the Fermi level.", "The resistivity times λ is 26.3 × 10⁻¹⁶ Ω m² in the ab plane and 29.0 along c, with a harmonic mean of 27.1."]}, "run_times": {"this_property": ["r²SCAN single point with band energies, 12 runs (16 atoms, 5×5×5 k-mesh): from 12 s (bands at 27 k-points) to 83 s (bands at 1,133 k-points) on 16 vCPUs (AMD EPYC), summing to 8.4 min.", "BoltzTraP2, band interpolation and Boltzmann transport, 6 runs (16 atoms): from 3 s (10 bands, 27 irreducible k-points) to 49 s (11 bands, 2,266 irreducible k-points) on 4 vCPUs (AMD EPYC), summing to 74 s.", "Together these used 2.3 vCPU-hours."]}}